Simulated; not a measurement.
{"formula": "Li7Nb8O24", "space_group": "P1", "property": "effective masses", "method": {"name": "r²SCAN without spin–orbit coupling or phonons, as the bare bands' conductivity masses, averaged over each edge's carriers at 300 K", "program": "The DFT code and BoltzTraP2 26.3.1", "known_error": "We have no test on magnets or on bands as narrow as its electrons' and holes', whose masses depend strongly on the functional, and whose real carriers often hop as small polarons."}, "notes": ["A carrier's mass is the harmonic mean over directions.", "The distance to the next band is the least at one k-point, among the states within 0.1 eV of the edge.", "A density-of-states mass is that of one band with both spins which would hold as many carriers.", "The moments are held in their order, which a real crystal may have lost at 300 K. Another order, even of nearly the same energy, can halve or double a heavy mass.", "Values are capped at 50 mₑ. A heavier mass is only rough, and the interpolation's noise can make it far too light.", "The calculated cell is nearly 4 copies of a smaller one. That folds the bands, so the next band can be the same one, brought from another wavevector.", "The remaining notes are on the crystal's structure and ground state.", "Where the moments lie on non-metals, the gap in r²SCAN can be far narrower than a hybrid functional's.", "r²SCAN can choose the wrong magnetic order, or give one to a crystal that really has none."], "caution": "Some of these results are doubtful; see the notes after them.", "values": {"electron_mass_mₑ": 23, "electron_masses_by_direction_mₑ": {"at 6° from [110]": 14, "at 29° from a": 21, "at 17° from the normal to the ab plane": "over 50"}, "electron_density_of_states_mass_mₑ": 7.1, "effective_density_of_conduction_states_at_300_K_per_cm3": 4.8e+20, "distance_to_the_next_conduction_band_of_its_spin_eV": 2.58, "distance_to_the_conduction_bottom_of_the_other_spin_eV": 2.62, "hole_mass_mₑ": 7.6, "hole_masses_by_direction_mₑ": {"at 6° from a": 4.0, "at 7° from [011]": 8.5, "at 2° from [01−1]": 37}, "hole_density_of_states_mass_mₑ": 5.7, "effective_density_of_valence_states_at_300_K_per_cm3": 3.4e+20, "distance_to_the_next_valence_band_of_its_spin_eV": 0.02, "distance_to_the_valence_top_of_the_other_spin_eV": 0.01}, "structure": {"cell": {"a": 5.183, "b": 8.87, "c": 9.72, "alpha": 107.27, "beta": 89.76, "gamma": 90.25}, "sites": [["Li", "1a", 0, 0, 0], ["Li", "1a", -0.0021, 0.2442, 0.7567], ["Li", "1a", 0.4735, 0.7455, 0.7362], ["Li", "1a", 0.4922, 0.9893, 0.4986], ["Li", "1a", 0.4891, 0.2464, 0.245], ["Li", "1a", 0.9939, 0.7473, 0.2522], ["Li", "1a", 0.9964, 0.4981, 0.49], ["Nb", "1a", 0.495, 0.106, 0.8264], ["Nb", "1a", 0.4798, 0.3493, 0.5738], ["Nb", "1a", 0.4939, 0.6035, 0.3222], ["Nb", "1a", 0.4948, 0.8585, 0.0823], ["Nb", "1a", 0.9579, 0.6057, 0.8154], ["Nb", "1a", 0.9926, 0.1098, 0.3259], ["Nb", "1a", 0.988, 0.8565, 0.5731], ["Nb", "1a", 0.9908, 0.3619, 0.0795], ["O", "1a", 0.1114, 0.7092, 0.6653], ["O", "1a", 0.1197, 0.2137, 0.1725], ["O", "1a", 0.1768, 0.9093, 0.1754], ["O", "1a", 0.1741, 0.4081, 0.6724], ["O", "1a", 0.1781, 0.5379, 0.1805], ["O", "1a", 0.1859, 0.032, 0.6698], ["O", "1a", 0.2836, 0.2675, 0.9221], ["O", "1a", 0.3119, 0.6811, 0.9094], ["O", "1a", 0.2986, 0.7824, 0.4217], ["O", "1a", 0.3161, 0.1592, 0.4238], ["O", "1a", 0.3712, 0.4624, 0.4226], ["O", "1a", 0.3654, 0.9529, 0.9194], ["O", "1a", 0.6175, 0.2144, 0.6744], ["O", "1a", 0.6215, 0.718, 0.1745], ["O", "1a", 0.67, 0.9064, 0.6691], ["O", "1a", 0.6774, 0.4064, 0.1778], ["O", "1a", 0.6795, 0.5371, 0.6735], ["O", "1a", 0.6878, 0.0397, 0.1752], ["O", "1a", 0.8057, 0.7894, 0.9265], ["O", "1a", 0.8058, 0.2869, 0.4268], ["O", "1a", 0.8042, 0.1597, 0.9252], ["O", "1a", 0.8092, 0.6597, 0.4202], ["O", "1a", 0.868, 0.9646, 0.4202], ["O", "1a", 0.9029, 0.4663, 0.9209]], "relaxed_in": "r²SCAN", "starting_structure": "a calculated one from the Materials Project"}, "ground_state": {"method": "r²SCAN", "program": "dft", "energy_above_hull_meV_per_atom": 42, "magnetic_order": "ferromagnetic", "kind_of_order_is_decided_in_this_method": false}, "notes_on_the_results": {"notes": ["Electrons: 14.4 mₑ at 6° from [110], 20.9 at 29° from a and 65 at 17° from the normal to the ab plane, with a harmonic mean of 22.6. Their density-of-states mass, that of one band with both spins which would hold as many carriers as all their valleys do, is 7.14 mₑ. At the edge's own wavevector, the next band of its spin lies 2.67 eV higher. Among the states within 0.1 eV of the edge, that vertical distance falls to about 2.58 eV. The other spin's edge lies about 2.62 eV higher.", "The gap of these bands, 1.00 eV, is well under HSE06's, 2.18, so their edges may be other states than the real ones, or have other shapes.", "The remaining notes are on the crystal's structure and ground state.", "The crystal's relaxation moved far from the starting structure.", "The magnetic order is undecided, since the lowest states are too close to rank with confidence."]}, "run_times": {"this_property": ["r²SCAN single point with band energies, 8 runs (39 atoms, 96 k-points, spin-polarised): from 82 s (bands at 1 k-point) to 3.8 min (bands at 150 k-points) on 16 vCPUs (AMD EPYC), summing to 23 min.", "BoltzTraP2, band interpolation and Boltzmann transport (39 atoms, 22 bands, 332 irreducible k-points): 5 s on 4 vCPUs (AMD EPYC).", "Together these used 6.0 vCPU-hours."]}}